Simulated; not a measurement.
{"step": "Ir(C2H4)F5* → IrF5* + C2H4*", "face": "IrAl(110)", "about": "Part of a network of reactions for the thermal atomic layer deposition of IrAl on itself. The slab was cut from the crystal at rev-vdW-DF2's lattice (a = 3.006 Å), and is 6.5 Å thick, with its lowest 50% of atoms held and Al and Ir outermost. In rev-vdW-DF2 it had the lowest surface energy, by only 1 to 3%, of 8 endings of 5 low-index faces that aren't polar, each in its smallest cell, at chemical potentials midway between those of the film's equilibria with its two neighbouring solids. In rev-vdW-DF2's tests of this slab with Cl, CO and an adatom, a finer k-mesh than the energies' moved an energy of adsorption by up to 0.04 eV (2.2%), a wider cell (where the site was the same) by 0.02 eV (1.0%), and more held layers by 0.08 eV (4.1%), where the percentages are of those energies' mean size.", "method": "Plane-wave PAW DFT in our DFT code. rev-vdW-DF2 made the structures and vibrations, from starts that learned potentials proposed, and r²SCAN+rVV10, optB88-vdW and RPBE are single points on those structures. optB88-vdW is close kin to rev-vdW-DF2, so their agreement shows little, and RPBE has no dispersion, so it binds large fragments too weakly. A star marks what is adsorbed. Each fragment is alone in its cell on a clean face, where a film that grows is crowded and rough. Energies are electronic, with no zero-point energy unless they say so. The slab is Al32Ir32, with its lowest 32 atoms held, in a cell of 1.02 nm² by 25 Å, with a dipole correction. Its k-mesh is 2×2 shifted for structures and 3×3 for energies, which are extrapolated from a Gaussian smearing of 0.2 eV. Each energy had a search for lower electronic states. rev-vdW-DF2's also tested for a magnet, and the other methods have spin only where it found one. Wavenumbers are with the slab held still, so by the reduced mass the stretch of a bond to one of its atoms is too low, by up to about half where that atom is much the lighter. Reactants and products are each at their lowest found, and apart, from runs that aren't among those timed here. Atoms count as bonded within 1.22 times the sum of their covalent radii plus 0.1 Å, and hollows of different stacking aren't told apart.", "search": "The learned potential PET-MAD began 64 scans, and refined the lowest. Another learned potential climbed from 32 copies of the lowest tops. DFT tried 1 of the lowest paths, and a lower one may exist. Moves between sites and conformers are taken to be faster than the step. One calculator jumped between all these structures, which is the likely cause of any warning on its trajectory's energy.", "known_errors": ["Against 15 barriers of small molecules on Ru, Rh, Ir and NiAl, derived from measurements (three are those of functionals that match molecular beams, one of them RPBE), the mean absolute error was 0.41 eV (46% of the mean size) in rev-vdW-DF2, 0.50 (55%) in r²SCAN+rVV10, 0.35 (39%) in optB88-vdW and 0.16 (18%) in RPBE. On average rev-vdW-DF2 put the 7 from the gas 0.56 eV (77%) too low, the 5 splittings on the surface 0.29 eV (31%) too low and the 3 recombinations 0.28 eV (22%) too high. In rev-vdW-DF2, 29 differences between them of over 0.2 eV (0.87 on average) were 58% off, and 86% had the right sign. So rev-vdW-DF2 missed our pass mark (0.2 eV and 25%, with differences under 50% off and 85% right in sign). RPBE met it. Trends between faces are barely tested. No measured case had a halogen, a precursor or a large ligand, or was on Mo or a silicide.", "In all 26 whole reactions that were checked against tabulated enthalpies (of metal halides, carbonyls and RuO₄), all four methods put the way from the gaseous precursor to the film too far uphill, by a mean 1.6 to 1.9 eV a molecule (47% to 57% of the mean size). Their spread doesn't show this error, and how it's shared among the steps is unknown.", "A random 162 steps were searched again on PET-MAD alone, about three times as hard and from another seed. In rev-vdW-DF2 its top was over 0.1 eV lower (about 14% of a typical barrier) in 24, and that much higher in 11. Only 10 of the lower ones were converged saddles that lead to the products, and those were at most 0.5 eV lower.", "As a test of the program alone, VASP made r²SCAN+rVV10 single points on the same structures for 1099 steps of smaller fragments without spin. Its barriers differed from our DFT code's by a mean 0.004 eV (0.6% of their mean size), and by at most 0.03."], "outcome": "On the lowest proposed path DFT couldn't converge this step's saddle, so the barrier is only an estimate, which may be too high or too low. The top is no stationary point: DFT relaxed it with its reacting coordinates held where PET-MAD's path was highest, and with springs on any other bond within the adsorbate that was about to part. ", "reaction_energy_eV": {"rev-vdW-DF2": -1.17, "r²SCAN+rVV10": -1.18, "optB88-vdW": -1.1, "RPBE": -0.96, "range": "0.22 eV, 20% of their mean size (0.08 eV without RPBE)", "signs": "agree"}, "in_rev-vdW-DF2": {"apart": {"Ir(C2H4)F5*": "F to 1 Al (×3)", "IrF5*": "Ir to 1 Ir; F to 1 Al (×4)", "C2H4*": "C to 1 Ir (×2)"}, "at_the_top": {"bonds_to_the_slab_Å": {"Ir1–Ir(s)": [2.54], "F9–Al(s)": [1.85], "F10–Al(s)": [1.85], "F11–Al(s)": [1.81], "F12–Al(s)": [1.76]}, "own_bonds_Å": {"C2–C5": 1.34, "Ir1–F8": 1.94, "Ir1–F9": 2.09, "Ir1–F10": 2.1, "Ir1–F11": 2.17, "Ir1–F12": 2.25}, "bader_charge_e": -2.2, "bader_charges_e": {"Ir1": 1.33, "C2": -0.04, "C5": -0.02, "F8": -0.54, "F9": -0.76, "F10": -0.77, "F11": -0.79, "F12": -0.8}, "work_function_eV": {"clean": 5.22, "with_it": 5.7}, "d_band_centre_of_the_bonded_atoms_when_clean_eV": -1.69, "moment_of_the_cell_μB": 0.81, "largest_move_of_a_slab_atom_Å": 0.41, "wavenumbers_cm-1": "121i 47 55 65 77 90 98 119 125 141 143 166 175 217 236 268 275 335 345 378 388 414 486 520 815 958 966 998 1209 1331 1425 1598 3049 3059 3128 3154", "structure_Å": "Ir1 0.00 0.00 2.25; C2 1.29 1.28 4.53; H3 1.93 1.99 4.00; H4 0.31 1.64 4.87; C5 1.70 0.03 4.80; H6 2.68 -0.32 4.49; H7 1.06 -0.67 5.34; F8 -1.04 -0.41 3.84; F9 0.56 -2.01 2.18; F10 -0.62 2.01 2.15; F11 2.13 0.24 1.94; F12 -2.20 -0.14 1.82; Ir(s) -0.03 -0.02 -0.30; Al(s) 0.81 -2.47 0.40; Al(s) -0.89 2.47 0.37; Al(s) 2.55 0.02 0.19; Al(s) -2.69 0.03 0.13"}}, "run_times": ["a search for a fragment's poses with the learned potential PET-MAD (76 atoms): 701 s on 16 vCPUs (Intel Xeon).", "a search for a step's saddles with the learned potential PET-MAD (76 atoms): 2,400 s on 16 vCPUs (AMD EPYC).", "rev-vdW-DF2 search for a saddle and its ends in our DFT code, with the learned potential PET-MAD choosing the steps (76 atoms): 14,176 s on 16 vCPUs (Intel Xeon).", "rev-vdW-DF2 relaxation of a slab in our DFT code (64 atoms): 18 s on 16 vCPUs (AMD EPYC).", "rev-vdW-DF2 single point on a slab in our DFT code, with a search for lower electronic states, 3 runs (64 to 76 atoms): 13 to 227 s each on 16 vCPUs (AMD EPYC).", "r²SCAN+rVV10 single point on a slab in our DFT code, with a search for lower electronic states, 2 runs (64 to 76 atoms): 79 to 673 s each on 16 vCPUs (AMD EPYC, Intel Xeon).", "optB88-vdW single point on a slab in our DFT code, with a search for lower electronic states, 2 runs (64 to 76 atoms): 30 to 159 s each on 16 vCPUs (AMD EPYC).", "RPBE single point on a slab in our DFT code, with a search for lower electronic states, 2 runs (64 to 76 atoms): 19 to 142 s each on 16 vCPUs (AMD EPYC).", "searches for saddles and their ends with a learned potential, and not DFT (76 atoms): 46 s on one shared H100.", "rev-vdW-DF2 force constants of an adsorbate by finite differences in our DFT code, 2 runs (76 atoms): 676 to 1,194 s each on 16 vCPUs (AMD EPYC, Intel Xeon)."]}